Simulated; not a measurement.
{"formula": "LaY5Ag6", "space_group": "Cmmm", "property": "optical response and colour of a metal", "method": {"name": "r²SCAN", "program": "dft", "known_error": "In our tests on 21 metals, its reflectance near 633 nm missed the measured one by 4 percentage points in the median, but by 19 to 28 in copper, TiN and AuAl₂, and in an earlier test by 38 in VN."}, "notes": ["The spectrum is that of independent particles, without local fields or spin–orbit coupling. The free electrons' damping isn't calculated, but taken as 0.1 eV. The transitions between bands are smeared by 0.1 eV, and their lifetimes, which would smooth peaks and dips, are left out.", "A reflectance is a flat surface's at normal incidence, and the colour is that of its mirror reflection in daylight. They and ε are means over polarisations. The film is free-standing and has that mean ε, and the sunlight is AM1.5G. The sphere is far smaller than the wavelength, and a value for a range is a mean over photon energy. The dip is the lowest clear local minimum from 390 to 750 nm, and its place is only rough.", "r²SCAN puts the filled d bands of Ag too high, so any transitions from them begin too low, in a true metal by some tenths of an eV. r²SCAN misplaces the f levels of La, so the transitions from or to them are unreliable.", "The lowest plasmon is taken as the first energy at which ε₁ rises through zero with an ε₂ under 2, or under 5 if that zero is sharp. The strongest peak of energy loss can lie far higher. Over 8 eV ε₁ often grazes zero, so the plasmon can be many eV wide, and another zero could have counted. Its energy hasn't been tested against measurement."], "values": {"unscreened_plasma_energy_of_free_electrons_eV": 4.22, "least_unscreened_plasma_energy_over_polarisations_eV": 4.16, "polarisation_of_plasmon_and_onset": "none, as they are those of the mean ε", "lowest_plasmon_eV": 11.31, "interband_onset_eV": null, "reflectance_percent": {"450 nm": 37, "550 nm": 40, "633 nm": 53, "650 nm": 54}, "permittivity_at_633_nm": {"ε1": -4.1, "ε2": 7.6}, "dip_in_reflectance": {"wavelength_nm": 510, "reflectance_percent": 35}, "interband_ε2": {"0.5 eV": 61, "0.75 eV": 50, "1 eV": 27, "1.25 eV": 12, "1.5 eV": 8.2, "2 eV": 7.2, "3 eV": 8.3, "5 eV": 5.7}, "plasmonic_quality_−ε1/ε2_at_633_nm": 0.55, "colour_CIELAB": {"L*": 71, "a*": 9, "b*": 7, "C*": 11}, "sunlight_absorbed_by_an_opaque_piece_percent": 39, "daylight_through_a_10_nm_film_percent": 51, "width_of_hyperbolic_range_eV": 0.0, "absorption_of_a_small_sphere_in_water_um2_per_um3": {"400 to 700 nm": 30, "700 to 1350 nm": 7.7}, "mean_interband_ε2_from_800_to_2500_nm": 30}, "structure": {"cell": {"a": 5.171, "b": 15.537, "c": 7.315}, "sites": [["La", "2a", 0, 0, 0], ["Y", "2d", 0, 0, 0.5], ["Y", "4i", 0, 0.3318, 0], ["Y", "4j", 0, 0.3347, 0.5], ["Ag", "4l", 0, 0.5, 0.2632], ["Ag", "8n", 0, 0.1717, 0.2572]], "relaxed_in": "r²SCAN", "starting_structure": "a calculated one from the Alexandria database"}, "ground_state": {"method": "r²SCAN", "program": "dft", "energy_above_hull_meV_per_atom": 9, "magnetic_order": "none"}, "notes_on_the_results": {"notes": ["The free electrons' plasma energy is 4.22 eV (4.2 along a, 4.3 along b and 4.2 along c). The mean ε₁ first rises through zero at 2.40 eV, but with an ε₂ of 6.8 that is too damped to count as a plasmon. The lowest zero that is sharp, or has little loss, is the plasmon at 11.31 eV.", "Up to 8 eV, the mean ε₂ of the transitions between bands has local peaks of 8.1 at 3.0 eV and 7.5 at 6.0 eV. It is already over 1 at 0.3 eV, the lowest energy that is looked at, so no onset is given. A clear window, in which it stays under 1 just above the plasmon, is looked for only where the plasmon lies under 5 eV.", "At 633 nm, depending on the polarisation, it reflects 51% along a, 53% along b and 54% along c, a contrast of 2 points by the unrounded values.", "Between 0.5 and 5 eV, a small sphere of it in water absorbs with its most prominent peak at 2.19 eV, where its cross-section for each volume is 34 μm² per μm³ and ε is −2.1 + 6.5i for the polarisation that absorbs most. By 5 eV that cross-section has risen further, to 63. The sphere's plasmon needs ε₁ near −3.5 and a small ε₂."]}, "run_times": {"this_property": ["r²SCAN single point with independent-particle optics (12 atoms, 192 k-points, 96-point k-mesh for the optics, 211 bands, k·p interpolation between the k-points): 2.9 min on 4 vCPUs (AMD EPYC)."]}}